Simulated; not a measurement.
{"formula": "Gd2Co3Ge5", "space_group": "C2/c", "property": "orbital make-up of the electronic states", "method": {"name": "r²SCAN, with Löwdin's projections of the states", "program": "our DFT code", "known_error": "In our tests on 61 crystals, our DFT code and VASP agreed within 0.05 eV on a centre and 1 point on a share nine times in ten, but another choice of orbitals often changes a share by 10 to 60% of itself, and typically moves a centre by 0.1 eV, or by 0.3 for an early metal's d and 0.7 for a metal's p."}, "notes": ["Our DFT code projects the states on free atoms' orbitals, made orthogonal by Löwdin's method, and our own script averages over energy, so counts and shares are approximate.", "A shell's centre is the mean energy of the middle 80% of its filled states, over all its element's atoms, and its marks are the means around their 10% and 90% points. Its count includes its share of the bonds, so a formally empty shell has one too.", "r²SCAN puts Gd's filled 4f states about 3 eV too high, and its empty ones too low.", "Energies are from the Fermi level, and states are counted down to −12 eV, or −17 for Gd 5d, Ge 4s and Ge 4p. A shell may have gaps between its marks, so its centre is a mean and needn't be a level. Weight in a distant band can pull a mark far out, and the centre too.", "Densities of states are of both spins, and are converged to about 5%, except beside narrow peaks and in dips. Those at the Fermi level are averaged over about 0.1 eV, so beside a steep edge they take in its tail.", "The rest of the states lies in shells that aren't named, such as most elements' outer s, or in no orbital, as between the atoms. Most metals' empty p shells aren't projected on, so their neighbours' counts and shares take in part of that weight.", "The d shell of Gd is wide enough to take in part of the neighbours' states, so its weight in the filled states and at the Fermi level can be too high.", "These states are calculated without spin–orbit coupling, which would split Gd 4f.", "The remaining notes are on the crystal's structure and ground state.", "r²SCAN can give a metal moments that are too large, or that the real one lacks, and can choose the wrong order."], "caution": "The crystal's structure or ground state is in some doubt; see the notes after the results.", "values": {"filled_shells": {"Gd 5d": {"electrons_per_atom": 2.3, "centre_eV": -3.12, "lower_mark_eV": -9.0, "upper_mark_eV": -0.6}, "Gd 4f": {"electrons_per_atom": 7.1, "centre_eV": -5.21, "lower_mark_eV": -5.3, "upper_mark_eV": -5.1}, "Co 3d": {"electrons_per_atom": 8.0, "centre_eV": -1.84, "lower_mark_eV": -3.6, "upper_mark_eV": -0.7}, "Ge 4s": {"electrons_per_atom": 1.4, "centre_eV": -9.07, "lower_mark_eV": -11.7, "upper_mark_eV": -4.6}, "Ge 4p": {"electrons_per_atom": 2.8, "centre_eV": -3.64, "lower_mark_eV": -7.7, "upper_mark_eV": -1.2}}, "states_at_the_fermi_level_per_eV_per_atom": 0.32, "mean_states_per_eV_per_atom_in_ranges_from_the_fermi_level": {"−1.5 to 0 eV": 0.93, "−0.3 to 0 eV": 0.4, "0 to 0.3 eV": 0.39, "0 to 1.5 eV": 0.41}, "shares_at_the_fermi_level_percent": {"Co 3d": 49, "Ge 4p": 23, "Gd 5d": 19, "Ge 4s": 2, "Gd 4f": 2, "the rest": 4}, "states_at_the_fermi_level_per_eV_per_atom_of_its_element": {"Gd 5d": 0.31, "Gd 4f": 0.026, "Co 3d": 0.52, "Ge 4s": 0.015, "Ge 4p": 0.15}}, "structure": {"cell": {"a": 11.023, "b": 11.818, "c": 5.735, "beta": 119.43}, "sites": [["Gd", "8f", 0.2352, 0.1364, 0.2343], ["Co", "4e", 0, 0.5051, 0.25], ["Co", "8f", 0.0988, 0.1386, 0.6216], ["Ge", "4e", 0, 0.0093, 0.25], ["Ge", "4e", 0, 0.267, 0.25], ["Ge", "4e", 0, 0.7185, 0.25], ["Ge", "8f", 0.1656, 0.4054, 0.1706]], "relaxed_in": "r²SCAN", "starting_structure": "a calculated one from the Open Quantum Materials Database"}, "ground_state": {"method": "r²SCAN", "program": "our DFT code", "energy_above_hull_meV_per_atom": 0, "magnetic_order": "antiferromagnetic", "kind_of_order_is_decided_in_this_method": false}, "notes_on_the_results": {"notes": ["Within 1.5 eV of the Fermi level the density of states, per eV and atom and averaged over about 0.1 eV, is highest (1.75) at −1.45 eV. It stays above half of that from −2.28 to −0.78 eV, which reaches beyond those 1.5 eV. Within 1.5 eV of the Fermi level it is lowest (0.32) at +0.65 eV.", "The remaining notes are on the crystal's structure and ground state.", "The magnetic order is undecided, since the lowest states are too close to rank with confidence."]}, "run_times": {"this_property": ["Our DFT code, r²SCAN single point with density of states (40 atoms, 72 k-points, 504-point k-mesh for the density of states, spin-polarised): 16 min on 16 vCPUs (AMD EPYC)."]}}